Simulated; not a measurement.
{"step": "HBr* → Br* + H*", "face": "W(110)", "about": "Part of a network of reactions for the thermal atomic layer deposition of W on itself. The slab was cut from the crystal at rev-vdW-DF2's lattice (a = 3.172 Å), and is 6.7 Å thick, with its lowest 50% of atoms held. In rev-vdW-DF2's tests of this slab with Cl, CO and an adatom, a finer k-mesh than the energies' moved an energy of adsorption by up to 0.04 eV (2.1%), a wider cell (where the site was the same) by 0.010 eV (0.5%), and more held layers by 0.02 eV (0.8%), where the percentages are of those energies' mean size.", "method": "Plane-wave PAW DFT in our DFT code. rev-vdW-DF2 made the structures and vibrations, from starts that learned potentials proposed, and r²SCAN+rVV10, optB88-vdW and RPBE are single points on those structures. optB88-vdW is close kin to rev-vdW-DF2, so their agreement shows little, and RPBE has no dispersion, so it binds large fragments too weakly. A star marks what is adsorbed. Each fragment is alone in its cell on a clean face, where a film that grows is crowded and rough. Energies are electronic, with no zero-point energy unless they say so. The slab is W64, with its lowest 32 atoms held, in a cell of 1.14 nm² by 22.5 Å, with a dipole correction. Its k-mesh is 3×3 for structures and 3×3 for energies, which are extrapolated from a Gaussian smearing of 0.2 eV. Each energy had a search for lower electronic states. rev-vdW-DF2's also tested for a magnet, and the other methods have spin only where it found one. Wavenumbers are with the slab held still, so by the reduced mass the stretch of a bond to one of its atoms is too low, by up to about half where that atom is much the lighter. Reactants and products are each at their lowest found, and apart, from runs that aren't among those timed here. Free molecules and solids were relaxed in rev-vdW-DF2 too, in cells and meshes of their own, and each method has one cutoff for them and the slab. Atoms count as bonded within 1.22 times the sum of their covalent radii plus 0.1 Å, and hollows of different stacking aren't told apart.", "search": "The learned potential PET-MAD began 18 scans and 40 guesses with the bonds half made, and refined the lowest, which it also tried at 24 other places. Another learned potential climbed from 32 copies of the lowest tops. DFT tried 2 of the lowest paths, and a lower one may exist. Moves between sites and conformers are taken to be faster than the step. One calculator jumped between all these structures, which is the likely cause of any warning on its trajectory's energy.", "known_errors": ["Against 15 barriers of small molecules on Ru, Rh, Ir and NiAl, derived from measurements (three are those of functionals that match molecular beams, one of them RPBE), the mean absolute error was 0.41 eV (46% of the mean size) in rev-vdW-DF2, 0.50 (55%) in r²SCAN+rVV10, 0.35 (39%) in optB88-vdW and 0.16 (18%) in RPBE. On average rev-vdW-DF2 put the 7 from the gas 0.56 eV (77%) too low, the 5 splittings on the surface 0.29 eV (31%) too low and the 3 recombinations 0.28 eV (22%) too high. In rev-vdW-DF2, 29 differences between them of over 0.2 eV (0.87 on average) were 58% off, and 86% had the right sign. So rev-vdW-DF2 missed our pass mark (0.2 eV and 25%, with differences under 50% off and 85% right in sign). RPBE met it. Trends between faces are barely tested. No measured case had a halogen, a precursor or a large ligand, or was on Mo or a silicide.", "A random 162 steps were searched again on PET-MAD alone, about three times as hard and from another seed. In rev-vdW-DF2 its top was over 0.1 eV lower (about 14% of a typical barrier) in 24, and that much higher in 11. Only 10 of the lower ones were converged saddles that lead to the products, and those were at most 0.5 eV lower.", "As a test of the program alone, VASP made r²SCAN+rVV10 single points on the same structures for 1099 steps of smaller fragments without spin. Its barriers differed from our DFT code's by a mean 0.004 eV (0.6% of their mean size), and by at most 0.03."], "outcome": "The top is a saddle that was converged on DFT's forces, with a negative curvature along its mode. DFT relaxations from its two sides gave the structures before and after it. Those could stop at 0.05 eV/Å, so either may be a shelf and no true minimum. The saddle's mode hardly changes the reacting Br–H distance, so it's mainly another motion, such as a turn, a slide or an approach to the slab.", "top_above_the_reactants_eV": {"rev-vdW-DF2": 0.02, "r²SCAN+rVV10": 0.01, "optB88-vdW": 0.07, "RPBE": 0.15, "range": "0.14 eV, of values near zero (0.06 eV without RPBE)"}, "top_above_the_free_molecule_eV": {"rev-vdW-DF2": -0.42, "r²SCAN+rVV10": -0.52, "optB88-vdW": -0.39, "RPBE": 0.15, "range": "0.67 eV, 181% of their mean size (0.13 eV without RPBE)", "signs": "differ, but only by RPBE's"}, "reaction_energy_eV": {"rev-vdW-DF2": -2.5, "r²SCAN+rVV10": -2.79, "optB88-vdW": -2.44, "RPBE": -2.34, "range": "0.45 eV, 18% of their mean size (0.35 eV without RPBE)", "signs": "agree"}, "rates": {"about": "By transition-state theory, at kT/h over the highest in free energy of the top and the two sides, with no tunnelling, diffusion or count of equivalent paths. Where two fragments meet, a constant is per site, and is to be multiplied by both coverages. The adsorbate's atoms vibrate harmonically on a rigid slab, with imaginary modes and those under 50 cm⁻¹ raised to that, which understates the entropy of what is loosely bound.", "°C": [200, 300, 400], "forward": {"rev-vdW-DF2_zero_point_change_to_the_top_eV": -0.04, "rev-vdW-DF2_prefactor_over_the_top_at_300_°C_per_s": "1.4e+12", "log10_rate_constant_per_s": {"rev-vdW-DF2": [12.4, 12.3, 12.3], "r²SCAN+rVV10": [12.5, 12.5, 12.4], "optB88-vdW": [11.9, 11.9, 12.0], "RPBE": [11.0, 11.2, 11.4], "range": [1.5, 1.3, 1.0], "range_without_RPBE": [0.6, 0.6, 0.4]}}, "backward": {"rev-vdW-DF2_zero_point_change_to_the_top_eV": -0.05, "rev-vdW-DF2_prefactor_over_the_top_at_300_°C_per_s": "2.3e+13", "log10_rate_constant_per_s": {"rev-vdW-DF2": [-13.0, -8.4, -5.1], "r²SCAN+rVV10": [-16.0, -10.8, -7.1], "optB88-vdW": [-12.9, -8.2, -5.0], "RPBE": [-12.7, -8.1, -4.8], "range": [3.3, 2.7, 2.3], "range_without_RPBE": [3.1, 2.6, 2.1]}}, "from_the_gas": {"about": "Of an ideal gas that is trapped at every collision, and then either leaves or takes this step, on 15 sites a nm².", "collisions_per_site_and_s_at_10_Pa": [9000.0, 8200.0, 7500.0], "log10_chance_per_collision": {"rev-vdW-DF2": [0.0, 0.0, 0.0], "r²SCAN+rVV10": [0.0, 0.0, 0.0], "optB88-vdW": [0.0, 0.0, -0.1], "RPBE": [-3.9, -3.5, -3.2], "range": [3.9, 3.5, 3.2], "range_without_RPBE": [0.0, 0.0, 0.1]}}}, "in_rev-vdW-DF2": {"apart": {"HBr*": "Br to 1 W", "Br*": "Br to 3 W", "H*": "H to 3 W"}, "along_the_path": {"before": {"eV_against_the_top_on_the_structures_mesh": -0.01, "parting_Br1–H2_Å": 1.51, "bonded": "Br to 2 W"}, "top": {"eV_against_the_top_on_the_structures_mesh": 0.0, "parting_Br1–H2_Å": 1.53, "bonded": "Br to 2 W"}, "after": {"eV_against_the_top_on_the_structures_mesh": -2.5, "parting_Br1–H2_Å": 3.02, "bonded": "Br to 3 W; H to 3 W"}}, "at_the_top": {"bonds_to_the_slab_Å": {"Br1–W(s)": [2.74, 2.77]}, "own_bonds_Å": {"Br1–H2": 1.53}, "bader_charge_e": -0.09, "bader_charges_e": {"Br1": -0.18, "H2": 0.09}, "work_function_eV": {"clean": 5.02, "with_it": 4.58}, "d_band_centre_of_the_bonded_atoms_when_clean_eV": 0.0, "largest_move_of_a_slab_atom_Å": 0.05, "wavenumbers_cm-1": "177i 63 85 128 364 1613", "structure_Å": "Br1 0.00 0.00 2.40; H2 1.45 0.41 2.67; W(s) 0.47 -1.34 0.02; W(s) -0.49 1.29 0.03"}}, "notes": ["No barrier was sought between the gas and its adsorbed state."], "run_times": ["a search for a fragment's poses with the learned potential PET-MAD (66 atoms): 73 s on 16 vCPUs (AMD EPYC).", "a search for a step's saddles with the learned potential PET-MAD (66 atoms): 782 s on 16 vCPUs (AMD EPYC).", "rev-vdW-DF2 search for a saddle and its ends in our DFT code, with the learned potential PET-MAD choosing the steps (66 atoms): 1,772 s on 16 vCPUs (Intel Xeon).", "rev-vdW-DF2 relaxation of a slab in our DFT code (64 atoms): 78 s on 16 vCPUs (Intel Xeon).", "rev-vdW-DF2 single point on a slab in our DFT code, with a search for lower electronic states, 3 runs (64 to 66 atoms): 35 to 337 s each on 16 vCPUs (AMD EPYC).", "r²SCAN+rVV10 single point on a slab in our DFT code, with a search for lower electronic states, 2 runs (64 to 66 atoms): 136 to 196 s each on 16 vCPUs (AMD EPYC, Intel Xeon).", "optB88-vdW single point on a slab in our DFT code, with a search for lower electronic states, 2 runs (64 to 66 atoms): 69 to 75 s each on 16 vCPUs (AMD EPYC, Intel Xeon).", "RPBE single point on a slab in our DFT code, with a search for lower electronic states, 2 runs (64 to 66 atoms): 36 to 45 s each on 16 vCPUs (AMD EPYC).", "searches for saddles and their ends with a learned potential, and not DFT (66 atoms): 6 s on one shared H100.", "rev-vdW-DF2 force constants of an adsorbate by finite differences in our DFT code (66 atoms): 525 s on 16 vCPUs (Intel Xeon)."]}